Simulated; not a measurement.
{"material": "Y₂C on AlGaN₂(000-1)", "family": "contacts to nitride semiconductors", "design": {"semiconductor": "AlGaN2", "face": "(000-1)", "contact": "Y2C"}, "name": "Y₂C on AlGaN₂(000-1)", "semiconductor": "AlGaN2", "semiconductor_face": "(000-1)", "contact": "Y2C", "contact_structure": "relaxed from COD 1531888", "contact_space_group": "R-3m", "spin": "none, so any magnetic order is left out", "terminating_element": null, "segregated_element": null, "method": "Periodic cells of alternating semiconductor and contact, each with two interfaces and its own orientation of the contact, which takes the strain. The learned potential PET-MAD chose each cell's endings and arrangement. Our DFT code then relaxed all but the semiconductor's middle in r²SCAN (PAW, 480 eV). A barrier joins r²SCAN's Fermi level to the bulk's HSE06 band edges through the electrostatic potential in that middle, with spin–orbit coupling in the valence edge. It is the named face's, and the interface energy is the mean of that face's and the opposite one's. The interface energy is against the bulk semiconductor and the strained contact, whose strain energy is the learned potential's, at the chemical potentials given, which are in the middle of any range that is left free, and against the pure element for any added atoms. That with no reservoir has each cell at the potentials that favour it least, of those that the two crystals allow with the difference between the two mixed elements held as given. A relaxation has settled once its forces are under 0.12 eV/Å and the next step promises under 0.03 eV, or once they are under 0.35 eV/Å and two steps have gained under 0.03 eV.", "check_against_measurements": {"summary": "This method failed its comparison with measurements on such contacts. Against published electron barriers of 13 contacts on GaN and AlN, it was 1.16 eV off (root mean square), though studies of n-type and p-type layers differ by more than that among themselves. Within one study, the difference between two contacts was 1.00 eV off, which is worse than the 0.42 eV of predicting none. AlGaN₂, BN, most compounds and interface energies are unchecked. That comparison came before the search was made to favour stoichiometric faces, and a rerun of most of its cases was still worse than predicting none. The calculated gaps of GaN and AlN are 3.15 and 5.61 eV, against a measured 3.43 (Liu et al., MRS Proceedings) and 6.02 (Physical Review B 82, 075208, 2010). So these values are this method's, and aren't known to be a real contact's.", "properties": {}}, "notes": ["across this face the ordered alloy is a stack of pure planes, and each face is tried with only three of its four endings, so which parent compound's layer the contact meets, and a surplus of up to a plane, needn't be a preference", "on this polar face the barrier is rough, as the potential's slope in the semiconductor's middle is followed in a straight line to the face", "every interface is clean and at 0 K; the search lets the outer 3 to 4 Å of each crystal mix, which for a reactive metal can take up most or all of the contact, as that may be only 11 Å thick", "the search is short and can miss the lowest arrangement, and the barriers have no image lowering or band bending", "the k-mesh is shifted to leave out the zone's centre, so states at a band's very edge aren't sampled; a negative barrier means that the Fermi level lies in the band, and its size is rough", "VASP supplied the band edges' small steps from the k-mesh to the true extrema, and the spin–orbit shift", "the two mixed elements' chemical potentials differ as the energies of formation of AlN and GaN do, or as nearly as the contact allows", "in choosing the cells, any more or less N than a stoichiometric face has was priced at whichever end of the semiconductor's range of chemical potentials favours it least", "AlGaN₂ is an ordered crystal, which stands for the alloy with equal parts", "the search could add or remove outer atoms, so the element that meets the contact needn't be the one that usually ends this face"], "caution": "Some of these results are doubtful; see the notes after them.", "electron_barrier_eV": 1.61, "hole_barrier_eV": 2.57, "hse06_band_gap_eV": 4.18, "interface_energy_J_per_m2": -0.11, "interface_energy_with_no_reservoir_J_per_m2": 0.53, "values_are": "means over the cells", "cells_without_a_result": 0, "barrier_standard_error_eV": 0.27, "barrier_standard_error_is": "from the 0.27 eV by which such a contact's cells usually scatter", "chemical_potentials_against_the_elements_eV": {"Al": -2.6, "Ga": -0.65, "N": -0.65, "Y": -0.35, "C": -0.71}, "cells": [{"contact_face": "(0001)", "contact_strains_percent": [0.4, 0.4], "area_angstrom2": 34.3, "formula": "C6Al16Ga16N34Y16", "electron_barrier_eV": 1.61, "hole_barrier_eV": 2.57, "interface_energy_J_per_m2": -0.11, "rough_electron_barrier_at_the_opposite_face_eV": 0.53, "depth_of_the_deepest_atom_whose_bonding_differs_from_the_bulks_angstrom": 5.2, "k_mesh": [6, 6, 1], "largest_force_eV_per_angstrom": 0.097, "relaxation_settled": true, "thickest_mixed_layer_angstrom": 1.6, "contact_atoms": 22, "contact_atoms_over_3.6_angstrom_from_the_semiconductors": 12, "structure_from_the_learned_potential": {"lattice_angstrom": [[6.291, 0.0, 0.0], [3.145, 5.448, 0.0], [0.416, -3.417, 37.279]], "species": ["Y", "Y", "Y", "N", "N", "N", "Y", "Ga", "N", "N", "Ga", "N", "Ga", "Ga", "Al", "Al", "Al", "Al", "N", "N", "N", "N", "Ga", "Ga", "Ga", "Ga", "N", "N", "N", "N", "Al", "Al", "Al", "Al", "N", "N", "N", "N", "Ga", "Ga", "Ga", "Ga", "N", "N", "N", "N", "Al", "Al", "Al", "Al", "N", "N", "N", "N", "Ga", "Ga", "Ga", "Ga", "N", "N", "N", "N", "Al", "Al", "Al", "Al", "N", "N", "N", "N", "Y", "Y", "Y", "C", "C", "C", "Y", "Y", "Y", "Y", "Y", "Y", "C", "C", "C", "Y", "Y", "Y"], "cartesian_positions_angstrom": [[6.205, 4.049, -13.047], [2.867, 6.185, -11.471], [3.093, 2.159, -11.308], [7.003, 5.505, -11.667], [5.3, 2.862, -11.484], [1.529, 0.969, -10.034], [5.875, 4.518, -9.988], [1.242, 1.169, -8.197], [7.903, 2.79, -7.293], [4.706, 2.773, -7.308], [3.152, 3.704, -8.299], [6.273, 0.046, -7.332], [4.672, 0.968, -8.217], [6.293, 3.89, -7.21], [0.002, -0.004, -5.46], [7.932, 2.694, -5.397], [6.292, 5.478, -5.261], [4.655, 2.695, -5.418], [4.724, 0.905, -4.823], [6.292, 3.601, -4.893], [1.568, 0.904, -4.825], [3.148, 3.643, -4.815], [4.718, 0.908, -2.846], [6.291, 3.632, -2.846], [1.573, 0.908, -2.846], [3.145, 3.632, -2.846], [0.0, 0.0, -2.178], [7.864, 2.724, -2.178], [6.291, 5.448, -2.178], [4.718, 2.724, -2.178], [0.0, 0.0, -0.286], [7.864, 2.724, -0.286], [6.291, 5.448, -0.286], [4.718, 2.724, -0.286], [4.718, 0.908, 0.286], [6.291, 3.632, 0.286], [1.573, 0.908, 0.286], [3.145, 3.632, 0.286], [4.718, 0.908, 2.252], [6.291, 3.632, 2.252], [1.573, 0.908, 2.252], [3.145, 3.632, 2.252], [0.0, 0.0, 2.919], [7.864, 2.724, 2.919], [6.291, 5.448, 2.919], [4.718, 2.724, 2.919], [-0.001, 0.002, 4.808], [7.865, 2.725, 4.808], [6.294, 5.451, 4.808], [4.72, 2.722, 4.808], [4.719, 0.908, 5.404], [6.291, 3.633, 5.389], [1.573, 0.907, 5.389], [3.148, 3.632, 5.388], [3.157, 3.637, 7.335], [1.571, 0.898, 7.335], [6.283, 3.642, 7.336], [4.718, 0.91, 7.366], [1.573, 2.726, 7.995], [3.152, 5.442, 8.033], [6.28, 5.448, 8.034], [4.722, 2.736, 8.033], [1.577, 2.725, 9.84], [6.277, 0.004, 9.916], [3.154, 0.014, 9.917], [4.727, 2.717, 9.916], [4.718, 0.912, 10.452], [6.305, 3.646, 10.62], [1.557, 0.916, 10.618], [3.149, 3.618, 10.621], [4.706, 4.556, 12.453], [7.846, 2.744, 12.581], [4.703, 0.928, 12.703], [8.888, 4.559, 14.0], [5.749, 2.742, 13.997], [2.603, 0.93, 14.0], [6.825, 0.915, 15.282], [6.775, 4.541, 15.275], [3.649, 2.77, 15.277], [5.738, 2.738, 18.884], [8.885, 4.605, 18.897], [2.54, 0.941, 18.886], [6.767, 4.57, 20.226], [6.774, 0.955, 20.339], [3.613, 2.763, 20.21], [4.564, 0.982, 21.552], [7.848, 2.823, 21.579], [4.742, 4.486, 21.578]]}, "structure_relaxed_in_r2scan": {"lattice_angstrom": [[6.291, 0.0, 0.0], [3.145, 5.448, 0.0], [0.769, -3.419, 37.514]], "species": ["Y", "Y", "Y", "N", "N", "N", "Y", "Ga", "N", "N", "Ga", "N", "Ga", "Ga", "Al", "Al", "Al", "Al", "N", "N", "N", "N", "Ga", "Ga", "Ga", "Ga", "N", "N", "N", "N", "Al", "Al", "Al", "Al", "N", "N", "N", "N", "Ga", "Ga", "Ga", "Ga", "N", "N", "N", "N", "Al", "Al", "Al", "Al", "N", "N", "N", "N", "Ga", "Ga", "Ga", "Ga", "N", "N", "N", "N", "Al", "Al", "Al", "Al", "N", "N", "N", "N", "Y", "Y", "Y", "C", "C", "C", "Y", "Y", "Y", "Y", "Y", "Y", "C", "C", "C", "Y", "Y", "Y"], "cartesian_positions_angstrom": [[6.244, 4.194, -13.168], [2.803, 6.358, -11.567], [3.077, 2.308, -11.288], [6.961, 5.653, -11.742], [5.246, 3.015, -11.595], [1.447, 1.086, -10.089], [5.825, 4.658, -10.109], [1.165, 1.273, -8.258], [7.887, 2.839, -7.287], [4.715, 2.811, -7.329], [3.13, 3.747, -8.304], [6.248, 0.103, -7.358], [4.655, 1.013, -8.265], [6.298, 3.999, -7.332], [-0.004, 0.015, -5.486], [7.913, 2.713, -5.404], [6.288, 5.442, -5.253], [4.675, 2.718, -5.437], [4.712, 0.913, -4.823], [6.293, 3.59, -4.805], [1.572, 0.906, -4.821], [3.148, 3.658, -4.816], [4.718, 0.908, -2.846], [6.291, 3.632, -2.846], [1.573, 0.908, -2.846], [3.145, 3.632, -2.846], [0.0, 0.0, -2.178], [7.864, 2.724, -2.178], [6.291, 5.448, -2.178], [4.718, 2.724, -2.178], [0.0, 0.0, -0.286], [7.864, 2.724, -0.286], [6.291, 5.448, -0.286], [4.718, 2.724, -0.286], [4.718, 0.908, 0.286], [6.291, 3.632, 0.286], [1.573, 0.908, 0.286], [3.145, 3.632, 0.286], [4.718, 0.908, 2.252], [6.291, 3.632, 2.252], [1.573, 0.908, 2.252], [3.145, 3.632, 2.252], [0.0, 0.0, 2.919], [7.864, 2.724, 2.919], [6.291, 5.448, 2.919], [4.718, 2.724, 2.919], [-0.002, 0.001, 4.817], [7.864, 2.724, 4.816], [6.292, 5.45, 4.817], [4.719, 2.722, 4.817], [4.718, 0.908, 5.393], [6.291, 3.633, 5.381], [1.572, 0.907, 5.381], [3.147, 3.632, 5.381], [3.155, 3.634, 7.344], [1.569, 0.898, 7.344], [6.284, 3.639, 7.344], [4.717, 0.908, 7.373], [1.572, 2.724, 7.982], [3.15, 5.44, 8.011], [6.281, 5.447, 8.011], [4.722, 2.732, 8.012], [1.573, 2.722, 9.847], [6.278, -0.003, 9.918], [3.146, 0.009, 9.919], [4.725, 2.718, 9.919], [4.716, 0.908, 10.429], [6.302, 3.643, 10.579], [1.554, 0.912, 10.578], [3.148, 3.616, 10.579], [4.698, 4.552, 12.505], [7.841, 2.738, 12.614], [4.695, 0.923, 12.72], [8.895, 4.549, 13.963], [5.747, 2.745, 13.965], [2.592, 0.92, 13.968], [6.817, 0.911, 15.307], [6.775, 4.536, 15.306], [3.643, 2.761, 15.306], [5.734, 2.756, 18.672], [8.874, 4.6, 18.672], [2.573, 0.955, 18.672], [6.782, 4.582, 20.065], [6.775, 0.958, 20.046], [3.628, 2.764, 20.055], [4.645, 0.964, 21.382], [7.834, 2.79, 21.352], [4.695, 4.554, 21.336]]}}], "notes_on_the_results": {"notes": ["in its cell the two crystals have mixed, so the interface isn't abrupt: the barrier there is that of the mixed layer found, and not of the contact's own crystal and face, and the interface energy includes the heat of that reaction, as far as this thin cell and short search let it go", "the search could add or remove atoms at the chemical potentials given, as if from a reservoir, and the interface energy includes what that gained; had the two crystals been their only source, with pure elements left over or the alloy's proportions shifted, the same cells would give 0.53 J/m², or less if those elements reacted in turn"]}, "run_times": ["structure search with the learned potential PET-MAD (88 atoms): 779 s on 16 vCPUs (AMD EPYC).", "r²SCAN relaxation in our DFT code (88 atoms): 307 s on 16 vCPUs (AMD EPYC).", "r²SCAN single point in our DFT code (88 atoms): 218 s on 16 vCPUs (AMD EPYC)."]}